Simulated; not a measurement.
{"formula": "HgInAsSe", "space_group": "R3m", "property": "point defect", "of": {"defect": "Sn on In's site"}, "method": {"name": "HSE06 supercell at one k-point, with the atoms held where r²SCAN+rVV10 left them after a search in PBEsol, and corrected for its size", "program": "VASP 6.6.1, with our DFT code for the band gap and the permittivities, and pydefect 0.10.1 for the correction", "known_error": "Twenty donors' levels were 0.13 eV from measured ones on average, but the eight deeper than 0.1 eV were 0.3 off and the worst 1.2; those tests had no host whose gap r²SCAN closes."}, "notes": ["Charges from +1 to −1 were calculated, in a supercell of 48 atoms whose images lie 11.4 Å apart. There, at one mean-value k-point, away from Γ, VASP relaxed eight defect structures with PBEsol, and then, with r²SCAN+rVV10, the best at each charge that the defect held. A relaxation stops, often at its first step in the second functional, once it is predicted to gain under 4 meV more in the first or 8 meV in the second, and that gain is counted. One that runs out of steps may have up to 50 meV left. The size correction (after Kumagai and Oba) uses a static permittivity of 16.0 to 18.5 by axis, from our DFT code's perturbation theory with r²SCAN. That functional gives this crystal next to no gap, so the permittivity is a rough one, from a coarse k-mesh that avoids the points of high symmetry.", "A shallow level's depth isn't the hybrid's own, since the model takes its mass and permittivity from the study in r²SCAN."], "caution": "Some of these results are doubtful; see the notes after them.", "values": {"host_band_gap_eV": 0.2, "stable_charges": [1, 0], "transition_levels": [{"charges": "+1/0", "above_valence_band_eV": 0.2, "below_conduction_band_eV": 0.0, "kind": "shallow donor"}]}, "structure": {"cell": {"a": 4.311, "c": 21.274}, "sites": [["Hg", "3a", 0, 0, 0], ["In", "3a", 0, 0, 0.4926], ["As", "3a", 0, 0, 0.1207], ["Se", "3a", 0, 0, 0.6159]], "relaxed_in": "r²SCAN+rVV10", "starting_structure": "a calculated one, made by putting other elements into a structure from the Materials Project or the Crystallography Open Database and relaxing it with the learned potential PET-OMat"}, "ground_state": {"method": "r²SCAN+rVV10", "program": "our DFT code", "energy_above_hull_meV_per_atom": 24, "magnetic_order": "none"}, "notes_on_the_results": {"notes": ["VASP then ran HSE06 on two of the defect's structures and on the perfect cell, with the atoms held. Those are the states that were stable in r²SCAN or might become so, and the hybrid hasn't tested any other charge. The valence-band top is the perfect cell's highest level, moved by r²SCAN's step from its k-point to the true top, and the gap of 0.2 eV is HSE06's by our DFT code. Spin–orbit coupling is left out, and may narrow that gap by up to a few tenths of an eV.", "As the Fermi level rises through the gap, the defect's charge goes from +1 to 0. (+1/0) is shallow: no deeper state of its electron was found, and a hydrogen-like model with a calculated band mass of 0.064 free-electron masses binds it by under 0.01 eV. No negative state was found to be stable in the gap.", "Counting from the valence-band top, the study from r²SCAN+rVV10's energies, in the same gap, has (+1/0) shallow, under 0.01 eV from the conduction-band bottom by a hydrogen-like model.", "At a charge of +1, it has 1 Se at 2.59 Å and 3 As at 2.62 Å, where In had 3 As at 2.62 Å and 1 Se at 2.62 Å.", "In HSE06 some of the charge is in a band at a charge of 0, so that state is left out.", "At a charge of −1 the extra electrons spread widely from each of the search's usual starting structures that settled in PBEsol, whose conduction band lies too low. So three distorted starting structures were relaxed again at a k-point where that band lies 0.40 eV higher. The lowest structure that kept those electrons localised gave no such state back at the usual k-point, with its atoms held. A DX centre isn't ruled out.", "These further numbers aren't settled. A state at a charge of 0 isn't counted, since some of the charge is in a band. If it is counted, then by HSE06's own states, at +1 and 0, (+1/0) lies 1.08 eV inside the conduction band. The energy of so spread an electron depends on the cell. At its one k-point, the perfect crystal's lowest empty level lies 1.35 eV above the conduction-band bottom, and the electron gains up to 0.10 eV by exchange with itself.", "With so narrow a gap in r²SCAN the bands are far from parabolic, so the band mass is rough, and so is a shallow level's depth. Only the nearest neighbours are listed, so longer bonds may be left out.", "In r²SCAN+rVV10 the crystal's bands meet or nearly do, so its step to the valence-band top is rough.", "The remaining notes are on the crystal's structure and ground state.", "The ground state's bands, in r²SCAN+rVV10, touch or overlap only slightly, and that functional can close a real gap."]}, "run_times": {"this_property": ["Our DFT code, r²SCAN single point, 2 runs (4 atoms): 4 s (108 k-points) and 31 s (2,048 k-points) on 4 vCPUs (AMD EPYC).", "Our DFT code, r²SCAN single point with band energies, 2 runs (4 atoms, 500 k-points): 13 s (bands at 3 k-points) and 22 s (bands at 213 k-points) on 4 vCPUs (AMD EPYC).", "Our DFT code, r²SCAN single point with band energies (4 atoms, 500 k-points, bands at 663 k-points): 14 s on 16 vCPUs (AMD EPYC).", "Our DFT code, HSE06 single point (4 atoms, 196 k-points): 37 s on 16 vCPUs (AMD EPYC).", "Our DFT code, HSE06 single point with band energies, 2 runs (4 atoms, 196 k-points, bands at 3 k-points): 47 to 57 s each on 16 vCPUs (AMD EPYC).", "Our DFT code, r²SCAN single point with band energies (4 atoms, 196 k-points, bands at 4 k-points): 4 s on 4 vCPUs (AMD EPYC).", "Our DFT code, r²SCAN DFPT permittivity and Born charges with their ground state (4 atoms, 64 k-points): 82 s on 4 vCPUs (AMD EPYC).", "Our DFT code, r²SCAN DFPT Γ-point phonons with their ground state (4 atoms, 64 k-points): 3.2 min on 4 vCPUs (AMD EPYC).", "pydefect, finite-size charge corrections, 9 runs: 2 to 5 s each on 4 vCPUs (AMD EPYC), summing to 26 s.", "Its runs, timed or not, include those on the perfect crystal, and the semilocal search for the defect's structures."]}}